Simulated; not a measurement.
{"formula": "Ba2HfMoO6", "space_group": "I4/mmm", "property": "infrared spectrum", "method": {"name": "r²SCAN+U (U = 2.7 eV on Mo), from the harmonic vibrations at Γ and the Born charges, with those charges from Berry phases, and with the electronic permittivity in HSE06", "program": "dft", "known_error": "In our tests of r²SCAN on 200 measured infrared and Raman lines of 41 crystals, half of the frequencies were within 1.6% and nine in ten within 7%, soft ones worst, but no intensity was compared with a measurement; none of those tests was on a magnet."}, "notes": ["In our tests HSE06's electronic permittivity was 5% below the measured one in MnO, and 7 to 25% below PBEsol+U's in four oxides.", "By symmetry, the optical modes are 2A1g + 2B1g + B2g + 3Eg, seen in Raman spectra alone; 4A2u + 5Eu, seen in infrared spectra alone; and A2g + B1u, seen in neither.", "Only a few kinds of bond are examined in naming a mode's motion, so it may also stretch others.", "The lines are at their harmonic, transverse frequencies. Stability away from Γ wasn't calculated. Intensities are areas, averaged over directions and for a mole of the formula as it's written. A relative one has the largest as 100, and is null where symmetry forbids the line. Brackets give the direction of the field that is absorbed. Only the main shares of the kinetic energy are given.", "The values leave out spin–orbit coupling.", "The remaining notes are on the crystal's structure and ground state.", "The gap in r²SCAN+U may be too narrow, but a U on Mo or W can also open a gap in a crystal that is really a metal.", "r²SCAN+U can choose the wrong magnetic order, or give one to a crystal that really has none."], "caution": "Some of these results are doubtful; see the notes after them.", "values": {"infrared_active_lines": 9, "strongest_line_cm-1": 194, "its_intensity_km_per_mol": 3731, "total_intensity_km_per_mol": 13131, "highest_polar_longitudinal_frequency_cm-1": 714, "lines": [{"frequency_cm-1": 99, "symmetry": "A2g", "relative_intensity": null, "raman_active": false, "kinetic_energy": "O 100%"}, {"frequency_cm-1": 110, "symmetry": "Eg", "relative_intensity": null, "raman_active": true, "kinetic_energy": "O 55%, Ba 45%"}, {"frequency_cm-1": 114, "symmetry": "B1g", "relative_intensity": null, "raman_active": true, "kinetic_energy": "Ba 100%"}, {"frequency_cm-1": 115, "symmetry": "Eg", "relative_intensity": null, "raman_active": true, "kinetic_energy": "Ba 55%, O 45%"}, {"frequency_cm-1": 120, "symmetry": "Eu (⊥ c)", "relative_intensity": 13, "raman_active": false, "kinetic_energy": "Ba 57%, Hf 20%"}, {"frequency_cm-1": 129, "symmetry": "A2u (∥ c)", "relative_intensity": 5, "raman_active": false, "kinetic_energy": "Ba 57%, Hf 22%"}, {"frequency_cm-1": 194, "symmetry": "Eu (⊥ c)", "relative_intensity": 100, "raman_active": false, "kinetic_energy": "O 73%, Hf 27%"}, {"frequency_cm-1": 233, "symmetry": "A2u (∥ c)", "relative_intensity": 18, "raman_active": false, "kinetic_energy": "Hf 50%, O 27%, Mo 23%"}, {"frequency_cm-1": 252, "symmetry": "Eu (⊥ c)", "relative_intensity": 5, "raman_active": false, "kinetic_energy": "O 59%, Hf 22%, Mo 19%"}, {"frequency_cm-1": 284, "symmetry": "B1u", "relative_intensity": null, "raman_active": false, "kinetic_energy": "O 100%"}, {"frequency_cm-1": 304, "symmetry": "Eu (⊥ c)", "relative_intensity": 41, "raman_active": false, "kinetic_energy": "Mo 54%, O 41%"}, {"frequency_cm-1": 334, "symmetry": "A2u (∥ c)", "relative_intensity": 33, "raman_active": false, "kinetic_energy": "Mo 52%, O 48%"}, {"frequency_cm-1": 348, "symmetry": "Eg", "relative_intensity": null, "raman_active": true, "kinetic_energy": "O 100%"}, {"frequency_cm-1": 398, "symmetry": "B1g", "relative_intensity": null, "raman_active": true, "kinetic_energy": "O 100%"}, {"frequency_cm-1": 497, "symmetry": "A2u (∥ c)", "relative_intensity": 42, "raman_active": false, "kinetic_energy": "O 98%", "motion": "stretches Mo–O and Hf–O"}, {"frequency_cm-1": 517, "symmetry": "Eu (⊥ c)", "relative_intensity": 95, "raman_active": false, "kinetic_energy": "O 98%", "motion": "stretches Mo–O and Hf–O"}, {"frequency_cm-1": 561, "symmetry": "B2g", "relative_intensity": null, "raman_active": true, "kinetic_energy": "O 100%", "motion": "stretches Hf–O and Mo–O"}, {"frequency_cm-1": 601, "symmetry": "A1g", "relative_intensity": null, "raman_active": true, "kinetic_energy": "O 100%", "motion": "stretches Hf–O and Mo–O"}, {"frequency_cm-1": 805, "symmetry": "A1g", "relative_intensity": null, "raman_active": true, "kinetic_energy": "O 100%", "motion": "stretches Hf–O and Mo–O"}]}, "structure": {"cell": {"a": 5.805, "c": 8.376}, "sites": [["Ba", "4d", 0, 0.5, 0.25], ["Hf", "2a", 0, 0, 0], ["Mo", "2b", 0, 0, 0.5], ["O", "4e", 0, 0, 0.2477], ["O", "8h", 0.2542, 0.2542, 0]], "relaxed_in": "r²SCAN+U (U = 2.7 eV on Mo)", "starting_structure": "a calculated one from the Alexandria database"}, "ground_state": {"method": "r²SCAN+U", "program": "dft", "energy_above_hull_meV_per_atom": 7, "magnetic_order": "antiferromagnetic"}, "notes_on_the_results": {"notes": ["The second strongest line, at 517 cm⁻¹, is 95% as strong as the strongest, so a small error could make them change places.", "The Born charges, as means over directions and each element's atoms, are 2.78 for Ba, 6.36 for Hf, 5.33 for Mo and −2.87 for O. A line's dipole needn't follow from the mean Born charges, since their principal values run from −5.05 to −1.73 for O."]}, "run_times": {"this_property": ["r²SCAN+U finite-difference Γ-point phonons with their ground state (20 atoms, 96 k-points, spin-polarised): 3.4 min on 16 vCPUs (AMD EPYC).", "r²SCAN+U single point with Berry-phase polarisation, 13 runs (20 atoms, 245 k-points, spin-polarised): 9 s to 1.7 min each on 16 vCPUs (AMD EPYC), summing to 8.0 min.", "HSE06 single point (20 atoms, 36 k-points, spin-polarised): 3.8 min on 16 vCPUs (AMD EPYC).", "HSE06 DFPT permittivity and Born charges with their ground state (20 atoms, 36 k-points, further k-points of its own for the field's response, spin-polarised): 3.5 min on 32 vCPUs (AMD EPYC).", "Together these used 5.9 vCPU-hours."]}}